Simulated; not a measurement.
{"material": "amorphous Hf₆₄Si₂₂Zr₁₄ oxide", "family": "optical oxide films and glasses", "design": {"base": "Hf", "second": "Zr", "second_percent": 14, "third": "Si", "third_percent": 22, "fourth": null, "fourth_percent": 0}, "nominal_atomic_percent": {"Hf": 21.33, "O": 66.67, "Si": 7.33, "Zr": 4.67}, "method": "The learned potential PET-MAD-S 1.6 cooled 6 melts of about 100 atoms (starting temperature 4100 to 4500 K) at 90 to 99 K/ps, with its pressure corrected to DFT's, to 45% of their starting temperature, and then to 300 K in a few ps. r²SCAN+rVV10 then relaxed each glass's atoms and volume at 0 K. Springs kept the hot anions from pairing. So fast a quench leaves more disorder than a real glass has, and the composition may really crystallise or unmix. VASP then calculated the cells in r²SCAN+rVV10 at one k-point, without spin. A cell counts as relaxed if no force is over 0.15 eV/Å. A learned potential proposes how the ions follow a strain or a field, and directions in which it slides are pinned. That can leave one cell's modulus a fifth too high. The moduli are Voigt's averages, an upper bound. Neighbours are counted within 1.32 times the cation's usual distance to its three nearest anions, and their means are over the cations. The mean bond length averages each kind of bond's median. The formation energy is from the elements' crystals and molecules, whose runs had their own cutoff and k-meshes, with no correction. The electrons' responses are plain r²SCAN's. The spectrum is of independent electrons on a finer mesh, with the empty bands raised by HSE06's shift. Tauc's line is fitted where α is 30,000 to 200,000 per cm, and no gap is given where it ends well below the cells' lowest transitions. The index is at 633 nm, from ε∞ in a finite field, with that spectrum's dispersion.", "check_against_measurements": {"summary": "Against measurements on dense films and bulk glasses of oxides and oxynitrides, this method's mean error, and its root-mean-square error in a change, were: density 1% low and 5% (45 cases); Young's modulus 18% low and 21% (29 cases); index 1% high and 3% (34 cases); dielectric constant κ 3% low and 37% (76 cases); Tauc gap 13% low and 23% (31 cases, and 1 with no value). Over amorphous materials of all sorts, they were 1% high and 2% for 50 bond lengths, and 1% high and 13% for 53 coordination numbers. No formation energy or thermal conductivity was compared.", "properties": {"density": {"bar": "met", "least_change_taken_as_resolved": "12%"}, "Young's modulus": {"bar": "missed, with an error in a change of 21% (23% among films), against a bar of 11% and 64% for predicting no change", "least_change_taken_as_resolved": "26%"}, "refractive index": {"bar": "missed, with an error in a change of 4.1% among films, against a bar of 3.5% and 19% for predicting no change", "least_change_taken_as_resolved": "7%"}, "dielectric constant κ": {"bar": "missed, with an error in a change of 37% (45% among films), against a bar of 15% and 90% for predicting no change", "least_change_taken_as_resolved": "57%"}, "Tauc gap": {"bar": "missed, with an error in a change of 23%, against a bar of 9% and 39% for predicting no change", "least_change_taken_as_resolved": "26%"}, "mean bond length": {"bar": "missed, with an error in a change of 2.7% among films, against a bar of 2% and 22% for predicting no change", "least_change_taken_as_resolved": "4%"}, "mean coordination number": {"bar": "missed, with an error in a change of 13% (15% among films), against a bar of 10% and 69% for predicting no change", "least_change_taken_as_resolved": "17%"}}}, "density_g_per_cm3": {"mean": 7.3, "standard_error": 0.061, "cells": 6}, "youngs_modulus_gpa": {"mean": 120.161, "standard_error": 7.037, "cells": 5}, "refractive_index": {"mean": 1.988, "standard_error": 0.011, "cells": 4}, "static_dielectric_constant": {"mean": 16.702, "standard_error": 0.981, "cells": 4}, "tauc_gap_ev": {"mean": 5.417, "standard_error": 0.108, "cells": 4}, "mean_coordination": {"mean": 5.795, "standard_error": 0.047, "cells": 6}, "mean_bond_length_angstrom": {"mean": 2.033, "standard_error": 0.005, "cells": 6}, "formation_energy_ev_per_atom": {"mean": -3.524, "standard_error": 0.006, "cells": 6}, "reuss_lower_bound_on_youngs_modulus_gpa": 105.254, "neighbours": {"Hf": {"O": {"number": 6.297, "median_distance_angstrom": 2.103}}, "O": {"Hf": {"number": 2.015, "median_distance_angstrom": 2.103}, "Si": {"number": 0.448, "median_distance_angstrom": 1.632}, "Zr": {"number": 0.435, "median_distance_angstrom": 2.12}}, "Si": {"O": {"number": 4.068, "median_distance_angstrom": 1.632}}, "Zr": {"O": {"number": 6.214, "median_distance_angstrom": 2.12}}}, "spectrum": {"note": "Near and below the gap it includes the defect states that so fast a quench leaves.", "photon_energy_ev": [4.4, 4.9, 5.4, 5.9, 6.4, 6.9, 7.4, 7.9, 8.4], "epsilon_2": [0.0, 0.001, 0.03, 0.28, 0.997, 2.105, 3.287, 4.177, 4.511]}, "notes_on_the_results": {"remarks": ["Cell 6 gave no elastic constants. They came out unstable, which this method's noise can cause.", "HSE06's highest filled and lowest empty levels at Γ, which may be a defect's, lie 5.50, 5.16, 5.02, 5.40 eV apart in the cells. It puts the six levels on each side of the gap 1.15 eV further apart, on average, than r²SCAN does.", "Tauc's line is fitted to the cells' mean r²SCAN spectrum of independent electrons, raised by that much, where α is 30,000 to 200,000 cm⁻¹. α first reaches 10,000 cm⁻¹ at 5.60 eV and 100,000 cm⁻¹ at 6.30 eV.", "The cells' own indices are 1.977, 1.992, 2.016, 1.967, and those cells' mean density is 7.337 g/cm³."]}, "run_times": ["melt and quench on the learned potential PET-MAD-S 1.6 (with VASP's single points, to correct its pressure), 6 runs (99 to 102 atoms): 3,001 to 7,332 s each on 4 vCPUs (AMD EPYC, Intel Xeon).", "r²SCAN+rVV10 relaxation in VASP, 6 runs (99 to 102 atoms): 264 to 947 s each on 16 vCPUs (AMD EPYC, Intel Xeon).", "r²SCAN response to a field in VASP, 4 runs (99 to 102 atoms): 1,048 to 2,249 s each on 16 vCPUs (AMD EPYC, Intel Xeon).", "r²SCAN+rVV10 force constants in VASP, 4 runs (99 to 102 atoms): 539 to 825 s each on 16 vCPUs (AMD EPYC, Intel Xeon).", "r²SCAN+rVV10 elastic constants in VASP, 5 runs (99 to 102 atoms): 759 to 1,982 s each on 16 vCPUs (AMD EPYC, Intel Xeon).", "HSE06 levels in VASP, 4 runs (99 to 102 atoms): 199 to 302 s each on 16 vCPUs (AMD EPYC, Intel Xeon).", "r²SCAN optical spectrum in VASP, 4 runs (99 to 102 atoms): 455 to 639 s each on 16 vCPUs (AMD EPYC, Intel Xeon).", "r²SCAN+rVV10 elastic constants in VASP, with no result: 969 s on 16 vCPUs (AMD EPYC)."]}